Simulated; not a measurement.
{"formula": "C18H12AuS12", "space_group": "P-1", "property": "band gap", "method": {"name": "HSE06, without phonons or spin–orbit coupling", "program": "dft", "known_error": "In our tests HSE06 left no gap in two magnets that are measured to have one of about 1 eV or more."}, "notes": ["The calculation keeps the crystal's symmetry, so it could miss a gap that needs orbitals or charges to order, or atoms to pair.", "The remaining notes are on the crystal's structure and ground state.", "Without a U, r²SCAN+rVV10 can turn an insulating salt or complex with moments into a metal."], "caution": "Some of these results are doubtful; see the notes after them.", "values": {"band_gap_eV": 0.0}, "structure": {"cell": {"a": 6.363, "b": 7.296, "c": 12.103, "alpha": 89.47, "beta": 83.35, "gamma": 76.66}, "sites": [["Au", "1a", 0, 0, 0], ["C", "2i", 0.107, 0.8848, 0.7442], ["C", "2i", 0.107, 0.4168, 0.8142], ["C", "2i", 0.2348, 0.4558, 0.9102], ["C", "2i", 0.2812, 0.3673, 0.7185], ["C", "2i", 0.3076, 0.8861, 0.7733], ["C", "2i", 0.3707, 0.7844, 0.566], ["C", "2i", 0.4608, 0.7259, 0.4602], ["C", "2i", 0.4794, 0.4217, 0.8642], ["C", "2i", 0.4798, 0.369, 0.7456], ["H", "2i", 0.0269, 0.3002, 0.8329], ["H", "2i", 0.0199, 0.4599, 0.2027], ["H", "2i", 0.1741, 0.6009, 0.9408], ["H", "2i", 0.2135, 0.3632, 0.9799], ["H", "2i", 0.4193, 0.6913, 0.0923], ["H", "2i", 0.4572, 0.4519, 0.128], ["S", "2i", 0.0933, 0.825, 0.6069], ["S", "2i", 0.1328, 0.0593, 0.1669], ["S", "2i", 0.261, 0.3089, 0.5825], ["S", "2i", 0.3035, 0.6879, 0.3577], ["S", "2i", 0.3568, 0.9421, 0.905], ["S", "2i", 0.4746, 0.1734, 0.3316]], "relaxed_in": "r²SCAN+rVV10", "starting_structure": "a measured one from the Crystallography Open Database"}, "ground_state": {"method": "r²SCAN+rVV10", "program": "dft", "energy_above_hull_meV_per_atom": 200, "band_gap_eV": 0.0, "band_gap_with_spin_orbit_eV": 0.0, "magnetic_order": "ferromagnetic", "kind_of_order_is_decided_in_this_method": false}, "notes_on_the_results": {"notes": ["It isn't counted as a half-metal in HSE06: the majority spin has a gap of 0.10 eV, but the Fermi level lies at or beyond its lower edge.", "HSE06's run for the gap ends with other moments than the ground state's: the net moment per formula unit goes from 0.35 to 0.68 μB.", "The remaining notes are on the crystal's structure and ground state.", "The magnetic order is undecided, since no order with opposed spins was tried. DFT often gives a metal weak moments that the real one lacks, so this one's may not be real.", "The ground state's Fermi level lies about 0.5 eV below a gap of about 1.1 eV, with 3 holes between them for every 43 atoms."]}, "run_times": {"this_property": ["HSE06 single point with band energies (43 atoms, 30 k-points, bands at 13 k-points, spin-polarised): 2.2 min on 32 vCPUs (Intel Xeon)."]}}